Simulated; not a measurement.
{"formula": "CrFe14Co", "space_group": "Cmmm", "property": "electric field gradients and quadrupole couplings", "method": {"name": "r²SCAN", "program": "dft", "known_error": "In our tests on 74 crystals, none a known magnet or with a U, 83 quadrupole couplings lay typically 10% from the measured ones, but small ones can be far off, and in four salts with nearly degenerate d orbitals Fe's Mössbauer splittings were mostly 1.6 to 3 times too large."}, "notes": ["The gradients are for atoms at rest. Vzz is the tensor's principal value of largest size. A coupling is the size of eQVzz/h, for the isotope's tabulated quadrupole moment Q (Stone, IAEA, INDC(NDS)-0833, 2021). A site's number counts its element's sites in the structure's order.", "The gradients are those of the magnetic state, whose order, uneven filling of the orbitals or slight distortion can give a site a gradient or an asymmetry that the structure's symmetry forbids. Where it makes a site's atoms differ, the largest is given. An NQR line leaves out the hyperfine field of that order, which would split it.", "The remaining notes are on the crystal's structure and ground state.", "r²SCAN puts the magnetic metals Cr, Fe and Co too low in energy beside many of their compounds, so one that has been made can seem unstable, most of all where that element is among its competing phases.", "r²SCAN can give a metal moments that are too large, or that the real one lacks, and can choose the wrong order."], "caution": "Some of these results are doubtful; see the notes after them.", "structure": {"cell": {"a": 5.713, "b": 8.104, "c": 8.067}, "sites": [["Cr", "2a", 0, 0, 0], ["Fe", "2c", 0.5, 0, 0.5], ["Fe", "2d", 0, 0, 0.5], ["Fe", "4e", 0.25, 0.25, 0], ["Fe", "4f", 0.25, 0.25, 0.5], ["Fe", "8n", 0, 0.2487, 0.25], ["Fe", "8o", 0.2552, 0, 0.2508], ["Co", "2b", 0.5, 0, 0]], "relaxed_in": "r²SCAN", "starting_structure": "a calculated one from the Alexandria database"}, "values": {"sites": {"Cr": {"Vzz_1e21_V_per_m2": 1.22, "asymmetry": 0.84, "isotope": "53Cr", "quadrupole_coupling_size_MHz": 4.43, "highest_NQR_line_MHz": 2.46}, "Fe1": {"Vzz_1e21_V_per_m2": 0.3, "asymmetry": 0.39}, "Fe2": {"Vzz_1e21_V_per_m2": 0.33, "asymmetry": 0.29}, "Fe3": {"Vzz_1e21_V_per_m2": 5.94, "asymmetry": 0.61}, "Fe4": {"Vzz_1e21_V_per_m2": -0.65, "asymmetry": 0.31}, "Fe5": {"Vzz_1e21_V_per_m2": 1.73, "asymmetry": 0.6}, "Fe6": {"Vzz_1e21_V_per_m2": 2.45, "asymmetry": 0.55}, "Co": {"Vzz_1e21_V_per_m2": 3.66, "asymmetry": 0.21, "Vzz_axis": "along a", "isotope": "59Co", "quadrupole_coupling_size_MHz": 37.2, "highest_NQR_line_MHz": 7.94}}}, "ground_state": {"method": "r²SCAN", "program": "dft", "energy_above_hull_meV_per_atom": 20, "magnetic_order": "ferrimagnetic"}, "notes_on_the_results": {"notes": ["By Löwdin's projections, Co's d orbitals hold 7.77 electrons, and dxy + dx²−y² − (dxz + dyz)/2 − dz² is +0.05, with z along the axis of Vzz. These counts move charge from anions to cations, so they compare only between sites with like neighbours, and to about 0.03 electron. A positive imbalance makes Vzz more positive, but uneven p orbitals, which aren't counted, often outweigh it.", "At Cr, Fe1, Fe2, Fe3, Fe4, Fe5 and Fe6, a coarser mesh of k-points may change the gradient by up to a quarter, or by 0.04 × 10²¹ V/m² where it is small.", "Where the asymmetry is near 1, Vzz's sign and axis say little."]}, "run_times": {"this_property": ["r²SCAN single point with electric field gradients, 2 runs (16 atoms, spin-polarised): 82 s (500 k-points) and 3.9 min (968 k-points) on 16 vCPUs.", "r²SCAN single point (16 atoms, 1,152 k-points, spin-polarised): 2.5 min on 16 vCPUs (AMD EPYC).", "Together these used 2.1 vCPU-hours."]}}